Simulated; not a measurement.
{"formula": "Ca5PtAg4", "space_group": "P4/mmm", "property": "electric field gradients and quadrupole couplings", "method": {"name": "r²SCAN", "program": "dft", "known_error": "These runs use's own PAW data, which differ from the ground state's."}, "notes": ["The gradients are for atoms at rest. Vzz is the tensor's principal value of largest size. A coupling is the size of eQVzz/h, for the isotope's tabulated quadrupole moment Q (Stone, IAEA, INDC(NDS)-0833, 2021). A site's number counts its element's sites in the structure's order.", "Spin–orbit coupling is left out, which can move the gradients at and beside Pt. In our tests it moved some heavy elements' by next to nothing, and Bi's in Bi₂Se₃ by over half.", "We haven't compared a gradient at Pt with measurement, so the known error doesn't cover it."], "caution": "Some of these results are doubtful; see the notes after them.", "structure": {"cell": {"a": 3.625, "c": 18.282}, "sites": [["Ca", "1a", 0, 0, 0], ["Ca", "2g", 0, 0, 0.2045], ["Ca", "2g", 0, 0, 0.411], ["Pt", "1d", 0.5, 0.5, 0.5], ["Ag", "2h", 0.5, 0.5, 0.1021], ["Ag", "2h", 0.5, 0.5, 0.3071]], "relaxed_in": "r²SCAN", "starting_structure": "a calculated one from the Alexandria database"}, "values": {"sites": {"Ca1": {"Vzz_1e21_V_per_m2": null}, "Ca2": {"Vzz_1e21_V_per_m2": null}, "Ca3": {"Vzz_1e21_V_per_m2": 0.89, "asymmetry": 0.0, "isotope": "43Ca", "quadrupole_coupling_size_MHz": 0.875, "highest_NQR_line_MHz": 0.188}, "Pt": {"Vzz_1e21_V_per_m2": -5.15, "asymmetry": 0.0, "Vzz_axis": "along c"}, "Ag1": {"Vzz_1e21_V_per_m2": null}, "Ag2": {"Vzz_1e21_V_per_m2": null}}}, "ground_state": {"method": "r²SCAN", "program": "dft", "energy_above_hull_meV_per_atom": 36, "magnetic_order": "none"}, "notes_on_the_results": {"notes": ["In 10²¹ V/m², Vzz comes out as −0.4 (asymmetry 0.00) at Ca1, −0.45 (asymmetry 0.00) at Ca2, +0.73 (asymmetry 0.00) at Ag1 and −0.34 (asymmetry 0.00) at Ag2. That isn't given as a value, since it changes much with the k-points.", "At Pt, a coarser mesh of k-points changes the gradient by 11%.", "By Löwdin's projections in the DFT code, Pt's d orbitals hold 9.24 electrons, and dxy + dx²−y² − (dxz + dyz)/2 − dz² is 0.00, with z along the axis of Vzz. These counts move charge from anions to cations, so they compare only between sites with like neighbours, and to about 0.03 electron. A positive imbalance makes Vzz more positive, but uneven p orbitals, which aren't counted, often outweigh it.", "The gradient at Pt is what is left of large parts that cancel.", "At Ca3, a coarser mesh of k-points may change the gradient by up to a quarter, or by 0.04 × 10²¹ V/m² where it is small."]}, "run_times": {"this_property": ["r²SCAN single point with electric field gradients (10 atoms, 1,734 k-points): 94 s on 4 vCPUs (Intel Xeon).", "r²SCAN single point with electric field gradients on a coarser k-mesh as a check (10 atoms, 784 k-points): 88 s on 4 vCPUs (Intel Xeon).", "r²SCAN single point (10 atoms, 392 k-points): 36 s on 4 vCPUs (AMD EPYC).", "Together these used 15 vCPU-minutes."]}}